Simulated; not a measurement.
{"formula": "SrCa3Ag4", "space_group": "P4/mmm", "property": "electric field gradients and quadrupole couplings", "method": {"name": "r²SCAN", "program": "dft", "known_error": "In our tests on 74 crystals, 83 quadrupole couplings of various elements lay typically 10% from the measured ones, and within 25% four times in five, though small ones can be far off."}, "notes": ["The gradients are for atoms at rest. Vzz is the tensor's principal value of largest size. A coupling is the size of eQVzz/h, for the isotope's tabulated quadrupole moment Q (Stone, IAEA, INDC(NDS)-0833, 2021). A site's number counts its element's sites in the structure's order."], "caution": "Some of these results are doubtful; see the notes after them.", "values": {"sites": {"Sr": {"Vzz_1e21_V_per_m2": null}, "Ca1": {"Vzz_1e21_V_per_m2": 1.11, "asymmetry": 0.0, "Vzz_axis": "along c", "isotope": "43Ca", "quadrupole_coupling_size_MHz": 1.1, "highest_NQR_line_MHz": 0.235}, "Ca2": {"Vzz_1e21_V_per_m2": -0.77, "asymmetry": 0.0, "Vzz_axis": "along c", "isotope": "43Ca", "quadrupole_coupling_size_MHz": 0.759, "highest_NQR_line_MHz": 0.163}, "Ca3": {"Vzz_1e21_V_per_m2": 0.41, "asymmetry": 0.0, "Vzz_axis": "along c", "isotope": "43Ca", "quadrupole_coupling_size_MHz": 0.402, "highest_NQR_line_MHz": 0.086}, "Ag": {"Vzz_1e21_V_per_m2": 1.45, "asymmetry": 0.71}}}, "structure": {"cell": {"a": 5.314, "c": 7.417}, "sites": [["Sr", "1a", 0, 0, 0], ["Ca", "1b", 0, 0, 0.5], ["Ca", "1c", 0.5, 0.5, 0], ["Ca", "1d", 0.5, 0.5, 0.5], ["Ag", "4i", 0, 0.5, 0.2663]], "relaxed_in": "r²SCAN", "starting_structure": "a calculated one from the Alexandria database"}, "ground_state": {"method": "r²SCAN", "program": "dft", "energy_above_hull_meV_per_atom": 45, "magnetic_order": "none"}, "notes_on_the_results": {"notes": ["In 10²¹ V/m², Vzz comes out as −0.21 (asymmetry 0.00) at Sr. That isn't given as a value, since it changes much with the k-points.", "At Ca3, a coarser mesh of k-points changes the gradient by 6%.", "At Ag, a coarser mesh of k-points may change the gradient by up to a quarter, or by 0.04 × 10²¹ V/m² where it is small.", "The remaining notes are on the crystal's structure and ground state.", "Another structure of this formula, one from the Materials Project in space group Pmm2, lies 34 meV per atom below the crystal."]}, "run_times": {"this_property": ["r²SCAN single point with electric field gradients (8 atoms, 1,936 k-points): 11 s on 16 vCPUs (AMD EPYC).", "r²SCAN single point with electric field gradients (8 atoms, 864 k-points): 15 s on 4 vCPUs (Intel Xeon).", "Together these used 3.9 vCPU-minutes."]}}